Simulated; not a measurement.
{"formula": "Ca2AmNbO6", "space_group": "Pc", "property": "relaxed structure and formation energy", "method": {"name": "r²SCAN", "program": "dft", "known_error": "On compounds of Pa to Cm in our tests, with or without rVV10, it missed over 50 measured formation enthalpies by 0.07 to 0.08 eV per atom and 147 volumes by 2.2% on average."}, "notes": ["DFT took every step of the relaxation. No distortion of lower symmetry was looked for, except any that an order of spins or orbitals brings, so the crystal may be unstable against one.", "The values with spin–orbit coupling rest on a further run, with no atom moved and the spins started along c. All the others leave it out. With Pa to Cm we haven't tested the coupling's effect on the formation energy against measurement, and it can differ much between functionals and between programs.", "The hull is built from a list of measured and predicted phases of these elements, in the same method. Most of those were relaxed by a learned potential and then loosely by DFT, which in a few left the potential's cell as it was.", "In our tests the cohesive energies of 22 transition metals missed by 0.4 eV per atom on average, and a compound carries its elements' errors in proportion.", "In our tests the cohesive energies of Th to Cm missed by up to 1 eV per atom.", "The density takes Am's mass number as 243.", "A label such as Ca1 counts that element's sites, in the structure's order.", "Our list of phases has no other structure of this formula, so none was compared.", "Nearly all the compounds of Am from which the hull is built are copies of like elements' compounds, so a missing competing phase is likelier than usual.", "A partly filled 5f shell has several states in r²SCAN, and a calculation can end in one that is up to 0.1 eV per atom above the lowest, with another gap and another ranking of the magnetic orders. In our tests against measurement, r²SCAN bound trivalent americium too weakly, by about 0.8 eV for each Am atom, and tetravalent by 0.4. So it can make americium divalent where it really isn't.", "The moments on americium are the spins alone, without the orbital moment. In trivalent americium, the usual kind, the orbital moment cancels the spin, so americium may really have no moment.", "Americium has no stable isotope, so this crystal is radioactive.", "Its two gaps alone don't show whether spin–orbit coupling has inverted the bands.", "With spin–orbit coupling a gap in r²SCAN is usually too narrow, unless the bands are inverted, so it needn't be nearer the real one than the gap without.", "r²SCAN can choose the wrong magnetic order, or give one to a crystal that really has none."], "caution": "Some of these results are doubtful; see the notes after them.", "structure": {"cell": {"a": 5.613, "b": 5.877, "c": 9.82, "beta": 124.44}, "sites": [["Ca", "2a", 0, 0.193, 0], ["Ca", "2a", 0.2353, 0.2506, 0.7488], ["Am", "2a", 0.4686, 0.3022, 0.4901], ["Nb", "2a", 0.7353, 0.2466, 0.2484], ["O", "2a", 0.085, 0.0693, 0.3089], ["O", "2a", 0.394, 0.4113, 0.2074], ["O", "2a", 0.5104, 0.0493, 0.6833], ["O", "2a", 0.6195, 0.3023, 0.0209], ["O", "2a", 0.8446, 0.1874, 0.4819], ["O", "2a", 0.9805, 0.4749, 0.8232]], "relaxed_in": "r²SCAN", "before_relaxation": {"source": "a guess, made by putting other elements into another crystal's structure, with its cell estimated from like compounds, by learned potentials and a fit to DFT's volumes", "space_group": "Pc", "cell": {"a": 5.595, "b": 5.879, "c": 9.849, "beta": 124.43}, "sites": [["Ca", "2a", 0, 0.1941, 0], ["Ca", "2a", 0.2301, 0.2465, 0.7453], ["Am", "2a", 0.4592, 0.3081, 0.4893], ["Nb", "2a", 0.7287, 0.2488, 0.2433], ["O", "2a", 0.0795, 0.0747, 0.3003], ["O", "2a", 0.3863, 0.4286, 0.1917], ["O", "2a", 0.489, 0.0378, 0.6719], ["O", "2a", 0.618, 0.3075, 0.0146], ["O", "2a", 0.8382, 0.193, 0.4753], ["O", "2a", 0.9761, 0.4677, 0.8172]]}}, "values": {"formation_energy_eV_per_atom": -3.214, "energy_above_hull_meV_per_atom": 22, "cohesive_energy_eV_per_atom": 6.21, "band_gap_eV": 0.56, "gap_is_direct": false, "least_direct_gap_eV": 0.64, "density_g_per_cm3": 6.37, "volume_Å3_per_atom": 13.36, "magnetic_order": "ferromagnetic", "kind_of_order_is_decided_in_this_method": false, "net_moment_μB_per_formula_unit": 6.0, "formation_energy_with_spin_orbit_eV_per_atom": -3.23, "band_gap_with_spin_orbit_eV": 0.41, "dimensions_of_bonding": 3, "is_polar": true, "nearest_neighbours_Å": {"Nb–O": 1.97, "Am–O": 2.26, "Ca–O": 2.27}, "neighbours": {"Ca1": "8 O (4 at 2.35 to 2.37 and 4 at 2.67 to 2.88 Å) [1 more O at 3.43 Å]", "Ca2": "6 O at 2.27 to 2.34 Å [CaO₆ octahedron, angles 84 to 99°]", "Am": "8 O at 2.26 to 3.06 Å [2 more O at 3.52 to 3.62 Å]", "Nb": "6 O at 1.97 to 2.04 Å [NbO₆ octahedron, angles 87 to 94°]", "O1 and O3": "1 Nb at 1.99 to 2.03 Å, 3 Ca (1 at 2.27 to 2.31 and 2 at 2.67 to 2.88 Å) and 1 Am at 2.31 Å", "O2": "1 Nb at 1.97 Å, 2 Ca at 2.31 and 2.36 Å and 2 Am at 2.64 and 2.93 Å", "O4 and O5": "1 Nb at 1.97 to 2.04 Å, 2 Ca at 2.31 to 2.37 Å and 1 Am at 2.26 to 2.43 Å", "O6": "1 Nb at 1.99 Å, 2 Ca at 2.34 and 2.36 Å and 2 Am at 2.61 and 3.06 Å"}, "shortest_distances_of_other_pairs_Å": {"Ca–Am": 3.28, "Ca–Nb": 3.29, "Ca–Ca": 3.3, "Am–Nb": 3.38}, "lowest_mixture_of_other_formulas": [{"formula": "Ca4Nb2O9", "space_group": "P2_1/c", "share_of_atoms": 0.75, "formation_energy_eV_per_atom": -3.243, "structure_is_from": "the Materials Project"}, {"formula": "Am2O3", "space_group": "Ia-3", "share_of_atoms": 0.25, "formation_energy_eV_per_atom": -3.215}], "energy_above_that_mixture_meV_per_atom": 22}, "notes_on_the_results": {"notes": ["Through its 8 O, Ca1 shares faces with 1 Ca and 1 Nb, edges with 2 Ca, 4 Am and 2 Nb, and corners with 5 Ca, 2 Am and 1 Nb. Through its 6 O, Ca2 shares faces with 1 Ca and 1 Am, edges with 2 Ca and 2 Am, and corners with 1 Ca (Ca–O–Ca 111°), 1 Am and 6 Nb. Through its 8 O, Am shares faces with 1 Ca and 1 Nb, edges with 6 Ca and 2 Nb, and corners with 3 Ca, 4 Am and 1 Nb. Through its 6 O, Nb shares faces with 1 Ca and 1 Am, edges with 2 Ca and 2 Am, and corners with 7 Ca and 1 Am.", "The formation energy is relative to fcc Ca, distorted double hcp Am (antiferromagnetic in r²SCAN, unlike the real metal), bcc Nb and O₂ molecules.", "The relaxed crystal is itself among the listed phases, one built by analogy with a form of Ca₂NdNbO₆.", "The magnetic order is undecided, since the lowest states are too close to rank with confidence.", "The gap depends on the order: in r²SCAN and on the same k-points, another state, with opposed spins and no net moment, has a gap that is 0.10 eV wider.", "The band gap is indirect, from Γ to the zone-boundary point k = (0, 0.5, 0). Both edges of the gap belong to the majority spin. The least direct gap within one spin lies at the zone-boundary point k = (0, 0.5, 0). r²SCAN puts the filled 5f levels of americium too high and the empty ones too low, so the real gap may be much wider than r²SCAN's, as it was by 1.5 to 2 eV in our tests of three dioxides. Here k is in the reciprocal axes of the conventional cell."]}, "run_times": {"relaxation_and_ground_state": ["r²SCAN single point (20 atoms, 36 k-points, spin-polarised): 3.4 min on 4 vCPUs (Intel Xeon).", "r²SCAN single point, 22 runs (spin-polarised): from 14 s (20 atoms, 72 k-points, light settings) to 8.2 min (80 atoms, 48 k-points) on 16 vCPUs, summing to 33 min.", "r²SCAN relaxation (20 atoms, 72 k-points, spin-polarised, 12 steps): 8.1 min on 16 vCPUs (Intel Xeon).", "r²SCAN single point with band energies, 4 runs (20 atoms, spin-polarised): from 57 s (54 k-points, bands at 20 k-points) to 3.5 min (192 k-points, bands at 161 k-points) on 16 vCPUs (Intel Xeon), summing to 8.7 min.", "r²SCAN+SOC single point with band energies, 2 runs (20 atoms, 54 k-points): 2.6 min (bands at 20 k-points) and 24 min (with a search for the band edges over many further k-points) on 16 vCPUs.", "Together these used 21 vCPU-hours."]}}